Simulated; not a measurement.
{"stack_from_the_bottom_up": "Si-terminated NiSi2(111) | 4 atomic planes of Ru(0001) | Si-terminated NiSi2(111)", "subject": "The electrical resistance and the adhesion of a thin crystalline layer between two conductors, as at the floor of a via in a chip's wiring.", "series": ["Conductors on both sides of 4 atomic planes of Ru(0001) (what changes is the conductor, and with it the match of the lattices)", "Liners between two crystals of Si-terminated NiSi2(111) (what changes is the liner, which is one sheet, a film of about 1 nm, or a few such films)"], "method": {"structure": "Plane-wave PAW r²SCAN in our DFT code, at 0 K, with a smooth cutoff centred on 480 eV and no spin–orbit coupling. The slab has 220 atoms and 86 Å², with vacuum beyond it and a dipole correction. Its crystals share one plane lattice, at which each bulk was relaxed along the normal. Each lead's outer planes keep that bulk's spacing, and the upper ones move as one block. The rest was relaxed with 12 k-points in the plane and 0.2 eV of Gaussian smearing, without spin.", "search": "The learned potentials PET-MAD-XS and PET-MAD proposed forms, in 360 relaxations and short anneals. Those varied each crystal's translation and twin, and the number of each lead's atoms at its face (by whole formula units), which come from or go to its bulk. 2 of 2 independent searches ended within 0.01 J/m² of PET-MAD's lowest. r²SCAN relaxed 6 forms, and the lowest that kept both leads' crystals whole is given. The faces, their terminations and orientation, and the repeat were chosen, and not searched. The interfaces were kept sharp, so mixing and reaction weren't tried.", "resistance": "Landauer transmission at zero bias between two semi-infinite perfect crystals, from plane-wave PAW DFT in our DFT code, in r²SCAN, PBEsol and LAK (the meta-GGA of Lebeda, Aschebrock and Kümmel), all on one structure. The junction's potential comes from a slab of 332 atoms, with about 15 Å or more of each crystal, k-points that span 38 Å or more, a Gaussian smearing of 0.1 eV and no search for lower electronic states. Each crystal's potential comes from a bulk run of its own. The plane waves fade out smoothly around 480 eV in r²SCAN, 360 eV in PBEsol and 570 eV in LAK. The conductance per area, G, is averaged over the electrons' energies at 300 K, with the atoms at rest, and is summed over 74 inequivalent k-points in r²SCAN, on a fixed mesh of 12×12. With G₁ and G₂ the perfect crystals' ballistic conductances, the specific resistance is 1/G − (1/G₁ + 1/G₂)/2, a formula that takes the arriving electrons' directions to be randomised. 1 fΩ m² is 10⁻¹⁵ Ω m².", "adhesion": "The work of adhesion parts two materials. A bare lead is left with a perfect, pure face, for which any atoms come from or go to its bulk, and a film stays on its other side. The stack has the same layers from both ends, so only its upper side was parted. Each half keeps the stack's plane lattice, and was shaken and relaxed by r²SCAN, with no search for reconstructions. The energies are single points with 22 k-points and 0.15 eV of smearing, extrapolated to none, each with a search for lower electronic states, which tries other magnetic orders in r²SCAN only. PBEsol and RPBE use r²SCAN's structures, scaled evenly to their own mean volume of the two leads."}, "checks_and_errors": {"resistance": "This method missed its lab check. On sharp joins of 27 pairs of elemental metals, the main method differed from the resistances measured in cold, mostly sputtered multilayers by a factor of 1.8 on average, with 16 too high, and several off by over threefold. A magnet counted by a quarter of the sum of its two spins' resistances. Without the 4 pairs that mix most in those samples the mean factor was 1.6. Where two pairs' measurements differ by over 75%, it ordered them rightly 83% of the time. Through a layer of h-BN it was many orders of magnitude under the one measurement, whose transferred sheet may not have been in clean contact. We found no usable measurement for a conducting liner, a residue or a compound's join. As a second code, SIESTA with TBtrans repeated 88 of our smaller junctions in PBEsol, on the same structures and by the same formula. Of those, 53 had a liner or residue, and 81 were drawn at random. It gave no result on 2 more. It hadn't finished 2 more. Our DFT code's whole resistance differed from SIESTA's by a median 1.9%, and by at most 17%.", "adhesion": "Works of adhesion missed our lab check, on 12 similar pairs, nearly all with Cu. Clean cells at 0 K differed from the measurements, most of which were made hot, by 99% of their size on average (10 too high).", "our_tests_of_these_stacks": "In 12 stacks, longer leads with refined k-points moved the resistance by under 4%, but by 9% through graphene. In eight, denser k-points moved the work by under 1%. Relaxing 4 Å more of each lead moved the work by up to 3%, and the resistance by up to 4% in six joins and by 5, 9 and 21% through three crystalline films. In 11 such stacks drawn at random, a search of twice the effort from another seed found a form over 0.01 J/m² lower once, by 0.08 J/m². The match matters more: Mo(001) | TiN(001) | Mo(001) had about three times the resistance and twice the adhesion with Mo[100] along TiN[110], atom for atom, as with their cube axes aligned, at 8:9 cells. ", "limits": "The film has no vacancies or grain boundaries, and its atoms are at rest, so it lacks a real film's own resistivity, and its resistance needn't rise with its thickness. A real liner is often amorphous, off its formula or oxidised. A small repeat has no widely spaced misfit dislocations, and fixes the crystals' orientation and strain."}, "layers_in_r²SCAN": {"lower NiSi2": {"crystal": "fluorite", "surface_cells": 7, "principal_strains_in_the_plane_percent": [-1.1, -1.1], "strain_along_the_normal_percent": 0.8}, "Ru": {"crystal": "hcp", "surface_cells": 13, "principal_strains_in_the_plane_percent": [2.2, 2.2], "height_from_its_lowest_atom_to_its_highest_A": 6.66, "mean_and_largest_distance_of_an_atom_from_its_crystal's_site_A": [0.11, 0.22], "least_angle_between_its_closest_rows_and_those_of_the_crystal_below_deg": 5}, "upper NiSi2": {"crystal": "fluorite", "surface_cells": 7, "principal_strains_in_the_plane_percent": [-1.1, -1.1], "strain_along_the_normal_percent": 0.8, "least_angle_between_its_closest_rows_and_those_of_the_crystal_below_deg": 5, "orientation": "the lower lead's"}, "atoms_added_to_the_lower_and_the_upper_lead's_perfect_face": [0, 0]}, "resistance": {"by_method": {"r²SCAN": {"specific_resistance_fOhm_m2": 4.05, "conductance_per_fOhm_m2": 0.1755, "perfect_crystal's_ballistic_conductance_per_fOhm_m2": 0.604, "percent_of_channels_reflected": 71.0, "change_in_the_resistance_on_every_other_k_point_percent": -3.4}, "PBEsol": {"specific_resistance_fOhm_m2": 3.53, "conductance_per_fOhm_m2": 0.1964, "perfect_crystal's_ballistic_conductance_per_fOhm_m2": 0.64, "percent_of_channels_reflected": 69.3, "change_in_the_resistance_on_every_other_k_point_percent": 3.0}, "LAK": {"specific_resistance_fOhm_m2": 4.54, "conductance_per_fOhm_m2": 0.1596, "perfect_crystal's_ballistic_conductance_per_fOhm_m2": 0.579, "percent_of_channels_reflected": 72.4, "change_in_the_resistance_on_every_other_k_point_percent": -5.2}}, "range_across_methods_as_percent_of_their_mean": 25.0, "what_it_adds_to_a_via_of_10_by_10_nm_in_r²SCAN_ohm": 40.5}, "adhesion": {"Ru | upper NiSi2": {"work_of_adhesion_J_m2": {"r²SCAN": 3.57, "PBEsol": 3.82, "RPBE": 2.97}, "work_functions_of_the_parted_faces_in_r²SCAN_eV": {"lower half": 4.83, "upper half": 4.56}}}, "other_low_forms": [{"upper_lead's_orientation": "turned by 180° about the normal from the given form's", "r²SCAN_energy_over_the_given_form_J_m2": 0.016, "r²SCAN_specific_resistance_fOhm_m2": 4.33}], "with_copper_for_comparison": {"Cu(111) | 4 atomic planes of Ru(0001) | Cu(111)": {"specific_resistance_fOhm_m2": {"r²SCAN": 1.09, "PBEsol": 1.11, "LAK": 1.06}, "work_of_adhesion_J_m2": {"r²SCAN": 3.29, "PBEsol": 3.53, "RPBE": 2.54}}}, "bonds_and_charges_in_r²SCAN": {"lower NiSi2 | Ru": {"spacing_of_the_two_first_layers_A": 1.88, "their_ranges_of_heights_A": [0.03, 0.37], "pairs_of_the_two_materials": {"Si-Ru": {"shortest_A": 2.26, "within_3.07_A": {"per_nm2": 27.9, "mean_A": 2.59}}, "Ni-Ru": {"shortest_A": 2.76, "within_3.3_A": {"per_nm2": 13.9, "mean_A": 2.92}}}, "atoms_at_the_interface": {"lower NiSi2": {"Si": {"atoms": 7, "mean_bader_charge_e": 0.67}}, "Ru": {"Ru": {"atoms": 13, "mean_bader_charge_e": -0.19}}}}, "Ru | upper NiSi2": {"spacing_of_the_two_first_layers_A": 1.88, "their_ranges_of_heights_A": [0.37, 0.03], "pairs_of_the_two_materials": {"Ru-Si": {"shortest_A": 2.26, "within_3.07_A": {"per_nm2": 27.9, "mean_A": 2.59}}, "Ru-Ni": {"shortest_A": 2.76, "within_3.3_A": {"per_nm2": 13.9, "mean_A": 2.92}}}, "atoms_at_the_interface": {"Ru": {"Ru": {"atoms": 13, "mean_bader_charge_e": -0.19}}, "upper NiSi2": {"Si": {"atoms": 7, "mean_bader_charge_e": 0.67}}}}, "the leads' deeper relaxed planes": {"lower NiSi2": {"Si": {"atoms": 21, "mean_bader_charge_e": 0.53}, "Ni": {"atoms": 7, "mean_bader_charge_e": -1.03}}, "upper NiSi2": {"Si": {"atoms": 21, "mean_bader_charge_e": 0.53}, "Ni": {"atoms": 7, "mean_bader_charge_e": -1.03}}}, "net_bader_charge_e_per_nm2": {"lower NiSi2": 2.5, "Ru": -5.1, "upper NiSi2": 2.5}}, "structure": {"about": "The relaxed slab. Its first 42 atoms and its next 42 are perfect crystal, which the lower and the upper lead continue.", "cell_A": [[9.9678, 0.0, 0.0], [-4.9839, 8.6324, 0.0], [0.0, 0.0, 47.0]], "atoms_A": [["Si", 4.272, 6.577, 11.229], ["Si", 8.544, 1.644, 11.229], ["Si", -2.136, 5.344, 11.229], ["Si", 2.136, 0.411, 11.229], ["Si", 1.424, 4.111, 11.229], ["Si", 0.712, 7.81, 11.229], ["Si", 4.984, 2.877, 11.229], ["Ni", 3.56, 4.522, 10.432], ["Ni", 2.848, 8.221, 10.432], ["Ni", 7.12, 3.289, 10.432], ["Ni", -3.56, 6.988, 10.432], ["Ni", 0.712, 2.055, 10.432], ["Ni", 0.0, 5.755, 10.432], ["Ni", 4.272, 0.822, 10.432], ["Si", 5.696, 4.933, 9.634], ["Si", 0.0, 0.0, 9.634], ["Si", -0.712, 3.7, 9.634], ["Si", -1.424, 7.399, 9.634], ["Si", 2.848, 2.466, 9.634], ["Si", 2.136, 6.166, 9.634], ["Si", 6.408, 1.233, 9.634], ["Si", 2.848, 8.221, 8.095], ["Si", 7.12, 3.289, 8.095], ["Si", -3.56, 6.988, 8.095], ["Si", 0.712, 2.055, 8.095], ["Si", 0.0, 5.755, 8.095], ["Si", 4.272, 0.822, 8.095], ["Si", 3.56, 4.522, 8.095], ["Ni", 2.136, 6.166, 7.298], ["Ni", 6.408, 1.233, 7.298], ["Ni", 5.696, 4.933, 7.298], ["Ni", 0.0, 0.0, 7.298], ["Ni", -0.712, 3.7, 7.298], ["Ni", -1.424, 7.399, 7.298], ["Ni", 2.848, 2.466, 7.298], ["Si", 4.272, 6.577, 6.5], ["Si", 8.544, 1.644, 6.5], ["Si", -2.136, 5.344, 6.5], ["Si", 2.136, 0.411, 6.5], ["Si", 1.424, 4.111, 6.5], ["Si", 0.712, 7.81, 6.5], ["Si", 4.984, 2.877, 6.5], ["Si", 4.531, 4.952, 33.882], ["Si", 8.803, 0.019, 33.882], ["Si", -1.876, 3.719, 33.882], ["Si", -2.588, 7.418, 33.882], ["Si", 1.683, 2.485, 33.882], ["Si", 0.971, 6.185, 33.882], ["Si", 5.243, 1.252, 33.882], ["Ni", 2.395, 4.541, 34.68], ["Ni", 1.683, 8.24, 34.68], ["Ni", 5.955, 3.308, 34.68], ["Ni", 5.243, 7.007, 34.68], ["Ni", -0.453, 2.074, 34.68], ["Ni", -1.164, 5.774, 34.68], ["Ni", 3.107, 0.841, 34.68], ["Si", 3.107, 6.596, 35.477], ["Si", 7.379, 1.663, 35.477], ["Si", 6.667, 5.363, 35.477], ["Si", 0.971, 0.43, 35.477], ["Si", 0.259, 4.13, 35.477], ["Si", -0.453, 7.829, 35.477], ["Si", 3.819, 2.896, 35.477], ["Si", 5.955, 3.308, 37.016], ["Si", 5.243, 7.007, 37.016], ["Si", -0.453, 2.074, 37.016], ["Si", -1.164, 5.774, 37.016], ["Si", 3.107, 0.841, 37.016], ["Si", 2.395, 4.541, 37.016], ["Si", 1.683, 8.24, 37.016], ["Ni", 3.819, 2.896, 37.814], ["Ni", 3.107, 6.596, 37.814], ["Ni", 7.379, 1.663, 37.814], ["Ni", 6.667, 5.363, 37.814], ["Ni", 0.971, 0.43, 37.814], ["Ni", 0.259, 4.13, 37.814], ["Ni", -0.453, 7.829, 37.814], ["Si", 4.531, 4.952, 38.611], ["Si", 8.803, 0.019, 38.611], ["Si", -1.876, 3.719, 38.611], ["Si", -2.588, 7.418, 38.611], ["Si", 1.683, 2.485, 38.611], ["Si", 0.971, 6.185, 38.611], ["Si", 5.243, 1.252, 38.611], ["Si", 7.146, 3.115, 17.523], ["Si", -3.735, 7.059, 17.535], ["Si", 0.446, 1.917, 17.554], ["Si", 0.167, 5.862, 17.532], ["Si", 4.52, 0.653, 17.54], ["Si", 3.597, 4.83, 17.553], ["Si", 2.858, 8.217, 17.523], ["Ni", 6.448, 1.185, 16.511], ["Ni", 5.717, 4.915, 16.736], ["Ni", 9.923, -0.006, 16.501], ["Ni", -0.688, 3.719, 16.763], ["Ni", -1.44, 7.39, 16.762], ["Ni", 2.864, 2.465, 17.035], ["Ni", 2.174, 6.214, 16.502], ["Si", 8.543, 1.665, 15.822], ["Si", -2.125, 5.34, 16.001], ["Si", 2.164, 0.451, 16.018], ["Si", 1.467, 4.073, 16.015], ["Si", 0.708, 7.787, 15.824], ["Si", 4.95, 2.866, 16.011], ["Si", 4.306, 6.575, 15.81], ["Si", 5.716, 4.917, 14.432], ["Si", 0.002, 0.01, 14.281], ["Si", -0.697, 3.719, 14.446], ["Si", -1.439, 7.392, 14.446], ["Si", 2.853, 2.465, 14.58], ["Si", 2.156, 6.161, 14.282], ["Si", 6.406, 1.224, 14.288], ["Ni", 4.955, 2.886, 13.599], ["Ni", 4.31, 6.558, 13.498], ["Ni", 8.548, 1.681, 13.506], ["Ni", -2.128, 5.341, 13.587], ["Ni", 2.17, 0.432, 13.6], ["Ni", 1.436, 4.073, 13.597], ["Ni", 0.686, 7.789, 13.508], ["Si", 7.103, 3.307, 12.777], ["Si", -3.524, 6.995, 12.777], ["Si", 0.73, 2.054, 12.764], ["Si", -0.001, 5.724, 12.776], ["Si", 4.27, 0.831, 12.763], ["Si", 3.558, 4.507, 12.763], ["Si", 2.852, 8.221, 12.773], ["Ru", 2.452, 6.543, 19.233], ["Ru", 5.184, 5.899, 19.373], ["Ru", -2.117, 5.314, 19.442], ["Ru", 0.532, 4.582, 19.474], ["Ru", 3.245, 3.897, 19.585], ["Ru", 5.897, 3.387, 19.504], ["Ru", -1.297, 2.72, 19.369], ["Ru", 1.437, 2.037, 19.583], ["Ru", 3.969, 1.423, 19.593], ["Ru", 6.627, 0.777, 19.243], ["Ru", 9.506, 0.03, 19.228], ["Ru", -2.786, 7.99, 19.477], ["Ru", -0.269, 7.359, 19.366], ["Ru", 0.958, 6.227, 21.437], ["Ru", 3.625, 5.566, 21.505], ["Ru", 6.346, 4.873, 21.524], ["Ru", -0.997, 4.214, 21.508], ["Ru", 1.716, 3.619, 21.603], ["Ru", 4.45, 2.921, 21.657], ["Ru", 7.068, 2.219, 21.48], ["Ru", -0.246, 1.541, 21.471], ["Ru", 2.509, 0.875, 21.6], ["Ru", 5.211, 0.245, 21.51], ["Ru", 2.845, 8.194, 21.362], ["Ru", 5.54, 7.51, 21.438], ["Ru", -1.701, 6.823, 21.488], ["Ru", 2.456, 6.656, 23.587], ["Ru", 5.178, 5.964, 23.606], ["Ru", -2.123, 5.303, 23.674], ["Ru", 0.536, 4.706, 23.623], ["Ru", 3.263, 4.02, 23.672], ["Ru", 5.958, 3.336, 23.748], ["Ru", -1.392, 2.652, 23.601], ["Ru", 1.31, 2.022, 23.511], ["Ru", 4.065, 1.356, 23.64], ["Ru", 6.718, 0.678, 23.631], ["Ru", 4.353, 8.608, 23.454], ["Ru", -2.881, 7.91, 23.508], ["Ru", -0.168, 7.316, 23.603], ["Ru", 0.952, 6.215, 25.669], ["Ru", 3.619, 5.631, 25.738], ["Ru", 6.351, 4.986, 25.878], ["Ru", -0.896, 4.171, 25.745], ["Ru", 1.621, 3.54, 25.634], ["Ru", 4.28, 2.867, 25.884], ["Ru", 7.16, 2.121, 25.868], ["Ru", -0.15, 1.474, 25.518], ["Ru", 2.382, 0.86, 25.528], ["Ru", 5.117, 0.177, 25.742], ["Ru", 2.906, 8.143, 25.607], ["Ru", -4.41, 7.633, 25.526], ["Ru", -1.697, 6.947, 25.637], ["Si", 1.658, 8.413, 27.589], ["Si", 5.946, 3.312, 27.588], ["Si", 5.206, 6.698, 27.557], ["Si", -0.701, 2.244, 27.571], ["Si", -1.331, 5.668, 27.579], ["Si", 3.375, 0.98, 27.556], ["Si", 2.572, 4.469, 27.575], ["Ni", -0.476, 7.809, 28.348], ["Ni", 3.865, 2.902, 28.61], ["Ni", 3.087, 6.614, 28.375], ["Ni", 7.339, 1.711, 28.6], ["Ni", 6.63, 5.315, 28.609], ["Ni", 0.955, 0.431, 28.075], ["Ni", 0.276, 4.138, 28.348], ["Si", 5.245, 1.231, 29.289], ["Si", 4.498, 4.954, 29.301], ["Si", 8.837, 0.03, 29.1], ["Si", -1.872, 3.741, 29.287], ["Si", -2.632, 7.456, 29.096], ["Si", 1.656, 2.445, 29.093], ["Si", 0.961, 6.189, 29.11], ["Si", 3.088, 6.612, 30.679], ["Si", 7.381, 1.673, 30.823], ["Si", 6.648, 5.368, 30.829], ["Si", 0.966, 0.432, 30.531], ["Si", 0.274, 4.137, 30.665], ["Si", -0.468, 7.81, 30.665], ["Si", 3.817, 2.887, 30.83], ["Ni", 0.964, 6.188, 31.524], ["Ni", 5.24, 1.215, 31.605], ["Ni", 4.493, 4.971, 31.613], ["Ni", 8.832, 0.011, 31.512], ["Ni", -1.85, 3.74, 31.603], ["Ni", -2.601, 7.455, 31.514], ["Ni", 1.649, 2.464, 31.511], ["Si", 1.701, 8.222, 32.335], ["Si", 5.952, 3.308, 32.338], ["Si", 5.245, 7.022, 32.348], ["Si", -0.45, 2.066, 32.348], ["Si", -1.163, 5.805, 32.336], ["Si", 3.089, 0.843, 32.347], ["Si", 2.36, 4.534, 32.335]]}, "run_times": ["r²SCAN relaxation of a bulk crystal, in our DFT code (3 atoms): 9 s on 16 vCPUs (AMD EPYC).", "r²SCAN relaxation of a bulk crystal, in our DFT code (2 atoms): 8 s on 8 vCPUs (AMD EPYC).", "r²SCAN relaxation of the bulk crystals on their common plane lattice, in our DFT code (3 atoms): 23 s on 16 vCPUs (AMD EPYC).", "search for the stack's forms with the learned potentials PET-MAD-XS and PET-MAD, 2 runs (220 atoms): 1,063 to 1,134 s each on 16 vCPUs (Intel Xeon).", "r²SCAN relaxation of the stack, in our DFT code, 5 runs (220 to 226 atoms): 732 to 2,081 s each on 32 vCPUs (AMD EPYC, Intel Xeon).", "r²SCAN relaxation of the stack, in our DFT code (220 atoms): 47 s on one H100.", "r²SCAN single point of a strained bulk crystal, in our DFT code (3 atoms): 18 s on 16 vCPUs (AMD EPYC).", "r²SCAN single point, in our DFT code, 3 runs (136 to 220 atoms): 86 to 133 s each on one H100.", "r²SCAN relaxation of one of the parted halves, in our DFT code (136 atoms): 20 s on one H100.", "PBEsol relaxation of a bulk crystal, in our DFT code (3 atoms): 8 s on 16 vCPUs (AMD EPYC).", "PBEsol single point, in our DFT code, 3 runs (84 to 220 atoms): 23 to 59 s each on one H100.", "RPBE relaxation of a bulk crystal, in our DFT code (3 atoms): 15 s on 16 vCPUs (AMD EPYC).", "RPBE single point, in our DFT code, 2 runs (136 to 220 atoms): 47 to 64 s each on one H100.", "r²SCAN relaxation of one of the parted halves, in our DFT code (84 atoms): 123 s on 16 vCPUs (AMD EPYC).", "r²SCAN single point, in our DFT code (84 atoms): 1,862 s on 16 vCPUs (AMD EPYC).", "PBEsol single point, in our DFT code, in which at least one calculation stopped for want of memory: 371 s on 16 vCPUs (AMD EPYC).", "RPBE single point, in our DFT code (84 atoms): 861 s on 16 vCPUs (Intel Xeon).", "r²SCAN transmission in our DFT code, 3 runs (332 atoms): 140 to 453 s each on one H100.", "PBEsol transmission in our DFT code (332 atoms): 110 s on one H100.", "LAK transmission in our DFT code (332 atoms): 182 s on one H100."]}